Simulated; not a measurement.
{"formula": "CaAg6Cl8", "space_group": "P-3", "property": "refractive index and optical absorption", "method": {"name": "r²SCAN+rVV10 by independent particles, moved to HSE06's gap, without excitons, local fields, phonons or spin–orbit coupling", "program": "dft", "known_error": "In our tests on 54 crystals with direct gaps over 1.2 eV, it missed the refractive index measured below the gap by 3% on average, while Abbe numbers were about a quarter too high, and absorption near the edge was often only half the measured."}, "notes": ["The onsets share the error of HSE06's gap. In our tests on 80 compounds of Cu or Ag, HSE06 missed the measured gap by 0.35 eV on average, and was usually too narrow.", "The remaining notes are on the crystal's structure and ground state.", "r²SCAN+rVV10 puts Cu's and Ag's filled d levels too high, so such a compound's gap is typically 1 to 2 eV too narrow, and can close."], "caution": "Some of these results are doubtful; see the notes after them.", "structure": {"cell": {"a": 8.455, "c": 5.451}, "sites": [["Ag", "6g", -0.0012, 0.4243, 0.2495], ["Ca", "1a", 0, 0, 0], ["Cl", "2d", "1/3", "2/3", 0.2568], ["Cl", "6g", 0.09, 0.315, 0.7486]], "relaxed_in": "r²SCAN+rVV10", "starting_structure": "a calculated one from the Alexandria database"}, "values": {"refractive_index_at_long_wavelengths": 1.98, "electronic_permittivity": 3.91, "refractive_index_at_589_nm": 2.03, "refractive_index_at_589_nm_by_polarisation": {"across c": 2.05, "along c": 1.97}, "birefringence_at_long_wavelengths": 0.072, "birefringence_at_589_nm": 0.082, "abbe_number": 26, "onset_of_direct_absorption_at_1_per_μm_eV": 3.54, "onset_above_band_gap_eV": 0.33, "onset_of_direct_absorption_at_10_per_μm_eV": 4.97, "direct_absorption_at_589_nm_per_μm": 0, "efficiency_of_an_ideal_solar_cell_0.5_μm_thick_by_direct_absorption_percent": 1.0}, "ground_state": {"method": "r²SCAN+rVV10", "program": "dft", "energy_above_hull_meV_per_atom": 51, "magnetic_order": "none"}, "notes_on_the_results": {"notes": ["Every transition is moved up by 0.98 eV, which makes the least direct gap 3.43 eV, as in HSE06. The band gap in HSE06 is 3.21 eV, and without phonons nothing is absorbed between the two.", "The transition across r²SCAN+rVV10's least direct gap, at Γ, is forbidden or nearly so: its Kane energy 2|p|²/m is under 0.01 eV. The first transition at that point whose mean Kane energy is 1 eV or more lies 0.08 eV higher.", "Some polarisation reaches 1 per μm at 3.52 eV, and at 4.07 eV all of them do, a spread of 0.55 eV. By axis, it is first reached at 3.52 eV across c and 4.07 eV along c.", "Up to 10 eV, the mean ε₂, smoothed by 0.1 eV, has peaks of 4.6 at 6.9 eV, 4.4 at 7.9 eV and 5.1 at 9.0 eV.", "Spin–orbit coupling, which is left out, narrows the band gap by 0.09 eV, and may move the onsets by as much.", "The remaining notes are on the crystal's structure and ground state.", "The crystal's relaxation moved far from the starting structure."]}, "run_times": {"this_property": ["HSE06 single point with band energies (15 atoms, 36 k-points, bands at 3 k-points): 41 s on 16 vCPUs (Intel Xeon).", "r²SCAN+rVV10 single point with independent-particle optics (15 atoms, 48 k-points, 159 bands, k·p interpolation between the k-points): 1.9 min on 4 vCPUs (Intel Xeon).", "r²SCAN+rVV10 single point with independent-particle optics (15 atoms, 48 k-points, 1 k-point for the optics, 31 empty bands): 44 s on 4 vCPUs (Intel Xeon).", "Together these used 22 vCPU-minutes."]}}